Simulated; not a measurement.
{"film": "Rh", "face": "Rh(111)", "precursor": "Rh(EtCp)(cod)", "co_reactants": ["HI", "H2"], "abbreviations": {"EtCpH": "1-ethylcyclopentadiene, C7H10", "EtCp": "ethylcyclopentadienyl, C7H9", "cod": "1,5-cyclooctadiene, C8H12"}, "about": "A calculated cycle of thermal atomic layer deposition (ALD), in growth on one face of the film itself, so it says nothing of nucleation on another material. Its values are calculated, and use a measurement only where they say so. The precursor and the process may never have been tried, and volatility wasn't calculated. * marks an adsorbed species, (g) a gas and (s) a solid. Formulas show which atoms are joined, and no multiple bonds.", "caveat": "In rev-vdW-DF2's tests of this slab with Cl, CO and an adatom, a finer k-mesh than the energies' moved an energy of adsorption by up to 0.01 eV (0.6%), a wider cell (where the site was the same) by 0.04 eV (2.1%), and more held layers by 0.06 eV (3.0%), where the percentages are of those energies' mean size. The clean slab has no moment in rev-vdW-DF2, but r²SCAN+rVV10 has a magnetic state that is 3 meV an atom lower, which isn't used.", "series": ["Thermal ALD on Rh(111) with HI and then H2, in which the metal's precursor changes", "Thermal ALD on Rh(111) from Rh(EtCp)(cod), in which the co-reactant changes", "Thermal ALD from Rh(EtCp)(cod) and HI and then H2, in which the film or its face changes"], "conditions": "Rh(EtCp)(cod) at 10 Pa for 2 s, then HI at 100 Pa for 10 s, then H2 at 100 Pa for 10 s, each followed by 5 s in vacuum.", "method": {"slab": "The slab was cut from the crystal at rev-vdW-DF2's lattice (a = 3.811 Å), and is 6.6 Å thick, with its lowest 50% of atoms held.", "dft": "Plane-wave PAW DFT in our DFT code. Each adsorbed fragment and each step was calculated alone on a slab about 11 to 14 Å wide. Learned potentials proposed poses and paths, and rev-vdW-DF2 gave the structures and the adsorbates' harmonic vibrations. r²SCAN+rVV10, optB88-vdW and RPBE are single points on those. optB88-vdW is close kin to rev-vdW-DF2, so their agreement shows little. RPBE has no dispersion, and can leave a molecule unbound on those structures, which acts as a false barrier to its landing, so its kinetics means little for bulky precursors.", "network": "The steps were listed by rule: the loss of each ligand, the scissions of small fragments, chosen transfers of H and of ligands, and the ways to volatile products. A step outside that list may be faster. A metal complex or silane that any of our cycles doses is taken only in the pose in which it lands, even where a step makes it on the face. Some have a form that is lower by 0.2 to about 2 eV, so such a step can be far too slow. A larger ligand breaks down only by the one or two routes that a rough search with the learned potential PET-MAD found easiest, and takes H in one order. That choice matters: for one Ru precursor, adding other cycles' carbon fragments cut the growth 7 to 600 times, and the precursor's own deposition thousands of times.", "rates": "Harmonic transition-state theory, on the adsorbates' own modes less a saddle's lowest, with those under 50 cm⁻¹ raised to that, and ideal gases with their full entropy. There's no tunnelling, and equivalent paths count once. Diffusion and a molecule's landing in its adsorbed state are assumed to have no barrier. An atom joins or leaves a solid, with no barrier, as a bare adatom. On a flat face a lone one usually lies well above the solid, so the last ligand may leave more easily at a real step or island. A metal atom can also do so with one of the face's O, as at a kink, and in a further run with one halogen. Either can give etching, which may or may not be real. Where DFT's layers of a compound film's own elements, or of Al or Zn, gather into islands, atoms also pass straight between those and the solids, which can speed etching as well as growth, though a step's values are a lone adatom's. Other atoms first have to leave theirs.", "simulation": "Our own mean-field rate equations, with 15 sites a nm² and nothing fitted to measurements, ran from the clean face for up to 100 cycles. Residues can go on building up for thousands, so even a growth that isn't marked as still changing may later fall, or stop. By-products never return, one with a metal, Si or B but no C or H leaves no faster than its vapour pressure in that functional allows (where it isn't also a reactant, and the calculated solids and 100 Pa of O2 can make it up; RPBE's is often many powers of ten above the others', and can give false etching), and the face keeps its structure. In a cycle, residues stay on top and block the face, and a solid that their chemical potentials favour is only noted. The precursor was also run by itself, on the steps that all its cycles on this face share, and once more with its metal's carbides, nitrides, oxides and phosphides free to grow and one atomic layer of the film within reach. Any carbon of its own can also become graphite, with no barrier, in a third such run, and in no other. In those three its own O, and its N except on a nitride, are crowded as its other fragments are. No other solid has a surface of its own, so the model can miss the growth of an oxide that ends a real window. The cycles ended sooner only where they repeated exactly, or were very slow to integrate. Any others are marked as still changing if their deposit varied by over 5% plus 0.005 atoms a nm² in the last 30, unless they swing. A swing's mean can depend on the time steps. Bare foreign adatoms that are under 1e-20 a site name no solid, unless the face also holds islands of them, or bare carbon chains.", "crowding": "A fragment's binding weakens as in DFT's layers of it, or of one with the same two or more atoms other than H, and steeply beyond the densest, which a small cell can make too sharp for a large ligand. Any other, and NH3, is raised by the layer's spreading pressure times its van der Waals footprint, and if it's volatile by at most its binding. Any attraction in DFT's layers is left out, unless single atoms gather into islands. A gas with a calculated vapour pressure counts as volatile above 1e-4 Pa, a sharp switch that can itself start or stop the growth. Only this cycle's own layers lend their curves, so another cycle on this face may crowd the same fragment differently. A molecule that may lie on top of the layer takes almost no room, so one that evaporates slowly can pile up past a layer. A metal complex's saddle is raised as its reactants are, and any other by the mean of its two sides. There are no hydrogen bonds between unlike species, so NH3 and H2O are hindered too much. In 5678 of our rev-vdW-DF2 calculations of a fragment or a saddle in a layer of another, made after this rule was chosen, the mean rise was 0.52 eV, and 0.80 eV by this rule, whose mean error was 0.50 eV (77% of the rises' mean size). 40% of those layers were of O, CO, Cl or F, and 75% on pure metals. A full layer can jam, since a step's products need their whole size in it, which can give a false lack of growth. Growth can be very sensitive to those sizes: making one residue 7% smaller cut one cycle's a hundredfold, and giving fragments that differ only in H their own sizes, in place of one, moved some onsets by over 200 K, in several functionals alike. The model also assumes that H crowds only H, that bare metal atoms crowd only each other, that a co-reactant's own O, N, halogen, Si, B, Al or Zn species crowd only each other (but for O beside a halide or oxide precursor), and that all the rest crowd each other. In DFT's layers those groups do crowd each other. The assumption stands in for a real layer's defects and for reactions on top of it, so the groups' amounts can add up to more than a real face holds. One further run has a single group. Where a layer was calculated in two cells, and its lone fragment binds more strongly in the wider one than in the narrower, that gain is left out, as is any smaller repulsion."}, "checks_against_measurements": ["This model missed our pass mark against published processes (70% of each outcome right, and temperatures within 50 K, better than guessing their median and 75% in order). So did an earlier version, whose cases guided its changes. It ran at its own doses, on flat faces, and is fitted to no case, but wasn't built blind to any. Growth counted, self-limited or not, at any temperature that the paper tried, unless one foreign solid stayed favoured. The figures are rev-vdW-DF2's. Its new cases are too few for a pass. Of 6 processes that grew the metal, it grew it in 3, but all of those are just old cases with one more dose. In 6 that grew an oxide or a nitride, it grew no metal, but nothing else either. For 7 precursors, its temperatures of decomposition were a mean 219 K from the published ones (42% of the absolute temperature; +162 K with its sign), or 120 K (23%; +40 K) if their carbon can become graphite, against 85 K for guessing their median. Many of the published ones are only upper bounds, and one is disputed. On the old cases, which are no test of the changes, it grew the metal in 19 of the 24 that did (RPBE in 4, and rev-vdW-DF2 in 2 if every adsorbate crowds every other), and wrongly in 3 of the 11 that didn't. It was off by 78 K (16%; +58 K) in 18 lowest reported temperatures of growth, against 47 K for guessing, and by 267 K (50%; +255 K) in 8 of decomposition, or 126 K (24%; +37 K) with graphite, against 86 K. Temperatures outside 50 to 650 °C count as those ends, and without graphite 9 of the 15 precursors didn't decompose below 650 °C. Most of the processes that grew the metal burn the ligands of Ru, Rh or Ir, and none confirms the model's growth from a chloride, or of a silicide or an aluminide.", "Against the tabulated enthalpies of 26 whole reactions of 12 precursors (halides, carbonyls and RuO₄), for each molecule of precursor, the mean absolute error was 1.57 eV (47% of the mean size) in rev-vdW-DF2, 1.59 (47%) in r²SCAN+rVV10, 1.94 (57%) in optB88-vdW and 1.76 (52%) in RPBE. Every one was too far uphill in every method, so the methods' spread doesn't show this error. VASP repeated three of them in all but RPBE, and was a further 0.05 to 0.36 eV uphill (2% to 13% of the error). In rev-vdW-DF2, 93 differences between them of over 0.3 eV (5.1 on average) were 15% off, and 95% had the right sign. So rev-vdW-DF2 missed our pass mark (0.5 eV and 15%). For 3 that burn two precursors' ligands, the mean absolute error was 5.53 eV (8.9% of the mean size) in rev-vdW-DF2, 4.46 (7.1%) in r²SCAN+rVV10, 5.67 (9.1%) in optB88-vdW and 4.88 (7.8%) in RPBE. So rev-vdW-DF2 missed our pass mark (the same).", "Against 15 barriers of small molecules on Ru, Rh, Ir and NiAl, derived from measurements (three are those of functionals that match molecular beams, one of them RPBE), the mean absolute error was 0.41 eV (46% of the mean size) in rev-vdW-DF2, 0.50 (55%) in r²SCAN+rVV10, 0.35 (39%) in optB88-vdW and 0.16 (18%) in RPBE. On average rev-vdW-DF2 put the 7 from the gas 0.56 eV (77%) too low, the 5 splittings on the surface 0.29 eV (31%) too low and the 3 recombinations 0.28 eV (22%) too high. In rev-vdW-DF2, 29 differences between them of over 0.2 eV (0.87 on average) were 58% off, and 86% had the right sign. So rev-vdW-DF2 missed our pass mark (0.2 eV and 25%, with differences under 50% off and 85% right in sign). RPBE met it. Trends between faces are barely tested. No measured case had a halogen, a precursor or a large ligand, or was on Mo or a silicide.", "Against 9 binding energies of H, O and small molecules on Ru, Rh and Ir, derived from measurements, the mean absolute error was 0.33 eV (29% of the mean size) in rev-vdW-DF2, 0.49 (43%) in r²SCAN+rVV10, 0.33 (29%) in optB88-vdW and 0.29 (25%) in RPBE. In rev-vdW-DF2, all of them were too strong. RPBE's error is mostly that of NH₃ and two alkanes, which it binds too weakly or not at all. In rev-vdW-DF2, 7 differences between them of over 0.2 eV (0.61 on average) were 25% off, and 100% had the right sign. So rev-vdW-DF2 missed our pass mark (0.2 eV and 25%, with differences under 50% off and 85% right in sign). Trends between faces are barely tested. No measured case had a halogen, a precursor or a large ligand, or was on Mo or a compound."], "this_network": {"fragments": 84, "steps": {"with a saddle": 100, "with no saddle on their lowest proposed path": 1, "with an estimated top": 2, "dropped, since a fragment of theirs falls apart by itself": 1}, "layers": 9}, "how_steps_are_given": "Each functional's list is the reaction energy and the barrier (electronic, in eV), and log10 of the rate constant per second at 200, 300 and 400 °C. All are for the bare face, and count from reactants that lie apart, so crowding changes them. A rate is the constant times each reactant's coverage, and a landing's is for one site at its dose's pressure. The bonds and the prefactor are rev-vdW-DF2's, and the prefactor goes with the electronic barrier at 300 °C. The lists of fastest steps rank only scissions, chosen transfers and desorption, and not additions or most other reverse steps, which may be faster.", "cycle": {"simulation": "rev-vdW-DF2's at 375 °C", "outcome": "self-limited growth", "its last cycle's balance for each Rh atom, to two figures, without traces but with side reactions, which an endless supply of gas can make huge": "Rh(EtCp)(cod)(g) + 45000 HI(g) → Rh(s) + 0.28 C2H4(g) + 23000 H2(g) + 23000 I2(g) + 14 CH4(g) + 6.7 I(g)", "doubt": "For its gases to leave at 375 °C, the model's crowding has to weaken their binding: I2's by at least 2.3 eV and I's by at least 1.4 eV. On a real face they may stay, or react in another way.", "route": "One closed route along that cycle's net flows, for one unit of Rh. Others run beside it, so its net reaction needn't be the balance. On balance this route takes up no HI.", "net": {"reaction": "Rh(EtCp)(cod)(g) + 39/2 H2(g) → Rh(s) + 15 CH4(g)", "electronic energy, and free energy at 200, 300 and 400 °C with each gas at 1 bar, in eV": {"rev-vdW-DF2": [-15.0, -10.27, -9.85, -9.37], "r²SCAN+rVV10": [-16.86, -12.12, -11.71, -11.22], "optB88-vdW": [-14.99, -10.25, -9.84, -9.35], "RPBE": [-17.35, -12.62, -12.2, -11.72]}, "agreement": "The functionals agree on the sign at 300 °C, where they differ by up to 2.36 eV, or 22% of its mean size.", "by_other_methods": {"about": "Enthalpy at 298 K, partly from measurement. The gases and the solid's free atoms are in each method, in Gaussians, with rev-vdW-DF2's vibrations. The atoms condense by their elements' measured enthalpies of sublimation (CRC Handbook, 2000), and a compound forms from its elements in rev-vdW-DF2. It has no spin–orbit coupling, whose lowering of a heavy atom would put deposition further downhill. No rate or simulation uses it. Against the tabulated enthalpies of 12 reductions of gaseous halides and oxides by H₂, the mean absolute error was 0.46 eV (20% of the mean size) in ωB97M-V, 0.55 (23%) in ωB97M(2) and 0.35 (15%) in CCSD(T). So ωB97M-V missed our pass mark (0.5 eV and 15%). On the 26 reactions by which the slabs' methods were checked, the mean absolute error was 0.72 eV (21% of the mean size) in ωB97M-V, 0.85 (25%) in ωB97M(2) and 0.32 (9.4%) in CCSD(T). On the 3 that burn ligands, the mean absolute error was 1.68 eV (2.7% of the mean size) in ωB97M-V, 1.68 (2.7%) in ωB97M(2) and 0.32 (2.1%) in CCSD(T) (on the 1 that gave a value). No scored case had Rh or Ir.", "enthalpy_at_25_°C_eV": {"CCSD(T)": -13.24, "ωB97M-V": -14.23, "ωB97M(2)": -13.46}}}, "doses": [{"dose": "Rh(EtCp)(cod)", "sum": "Rh(EtCp)(cod)(g) → Rh(s) + CCHCHC(C)CHC* + 2 CCHCHC* + 7 H2(g)", "steps": [{"step": "Rh(EtCp)(cod)(g) → Rh(EtCp)(cod)*", "rev-vdW-DF2": [-1.56, 0.0, 3.7, 3.6, 3.6], "r²SCAN+rVV10": [-1.96, 0.0, 3.7, 3.6, 3.6], "optB88-vdW": [-1.63, 0.0, 3.7, 3.6, 3.6], "RPBE": [0.37, 0.37, -5.2, -4.4, -3.8]}, {"step": "Rh(EtCp)(cod)* → Rh(cyclo[C(CHCH3)CHCHCHCH])(cod)* + H*", "rev-vdW-DF2": [-1.87, 0.33, 10.4, 10.8, 11.1], "r²SCAN+rVV10": [-2.1, 0.25, 11.3, 11.5, 11.7], "optB88-vdW": [-1.77, 0.48, 8.8, 9.5, 10.0], "RPBE": [-0.56, 0.69, 6.6, 7.6, 8.4], "bonds_at_the_saddle": "C–H 1.43 Å", "log10_prefactor": 13.7}, {"step": "Rh(cyclo[C(CHCH3)CHCHCHCH])(cod)* → Rh(cod)* + cyclo[C(CHCH3)CHCHCHCH]*", "rev-vdW-DF2": [-0.7, 0.05, 12.8, 12.9, 12.9], "r²SCAN+rVV10": [-0.78, 0.04, 12.9, 13.0, 13.0], "optB88-vdW": [-0.7, 0.05, 12.8, 12.9, 13.0], "RPBE": [-1.11, 0.03, 13.0, 13.1, 13.1], "bonds_at_the_saddle": "Rh–C 2.34 Å", "log10_prefactor": 13.3}, {"step": "Rh(cod)* → Rh(cyclo[CH2CH2CHCHCH2CHCHCH])* + H*", "rev-vdW-DF2": [0.12, 0.98, 3.3, 4.9, 6.0], "r²SCAN+rVV10": [0.09, 0.9, 4.1, 5.5, 6.6], "optB88-vdW": [0.18, 1.06, 2.4, 4.2, 5.4], "RPBE": [0.2, 1.36, -0.8, 1.5, 3.2], "bonds_at_the_saddle": "C–H 1.18 Å", "log10_prefactor": 13.5}, {"step": "Rh(cyclo[CH2CH2CHCHCH2CHCHCH])* → Rh* + cyclo[CH2CH2CHCHCH2CHCHCH]*", "note": "Its top is the highest of several saddles.", "rev-vdW-DF2": [0.19, 1.14, 1.4, 3.3, 4.5], "r²SCAN+rVV10": [-0.02, 1.01, 2.8, 4.4, 5.5], "optB88-vdW": [0.3, 1.21, 0.6, 2.6, 4.0], "RPBE": [1.02, 1.96, -7.3, -4.0, -1.6], "bonds_at_the_saddle": "Rh–C 2.02 Å", "log10_prefactor": 13.3}, {"step": "cyclo[CH2CH2CHCHCH2CHCHCH]* → cyclo[CH2CHCHCHCH2CHCHCH]* + H*", "rev-vdW-DF2": [-0.43, 0.4, 9.9, 10.5, 10.9], "r²SCAN+rVV10": [-0.5, 0.38, 10.1, 10.6, 11.0], "optB88-vdW": [-0.34, 0.5, 8.9, 9.6, 10.2], "RPBE": [-0.25, 0.55, 8.4, 9.2, 9.8], "bonds_at_the_saddle": "C–H 1.48 Å", "log10_prefactor": 14.0}, {"step": "cyclo[CH2CHCHCHCH2CHCHCH]* → cyclo[CCHCH2CHCHCHCH2CH]* + H*", "rev-vdW-DF2": [0.06, 0.55, 8.6, 9.4, 10.0], "r²SCAN+rVV10": [0.03, 0.55, 8.5, 9.3, 9.9], "optB88-vdW": [0.13, 0.62, 7.8, 8.7, 9.4], "RPBE": [0.11, 0.61, 7.9, 8.8, 9.5], "bonds_at_the_saddle": "C–H 1.62 Å", "log10_prefactor": 14.2}, {"step": "cyclo[CCHCH2CHCHCHCH2CH]* → cyclo[CCCH2CHCHCHCH2CH]* + H*", "rev-vdW-DF2": [-0.12, 0.45, 9.4, 10.1, 10.5], "r²SCAN+rVV10": [-0.14, 0.46, 9.3, 10.0, 10.4], "optB88-vdW": [-0.06, 0.51, 8.8, 9.5, 10.1], "RPBE": [-0.08, 0.5, 8.9, 9.6, 10.1], "bonds_at_the_saddle": "C–H 1.57 Å", "log10_prefactor": 14.0}, {"step": "cyclo[CCCH2CHCHCHCH2CH]* → cyclo[CCCH2CHCHCCH2CH]* + H*", "rev-vdW-DF2": [-0.08, 0.58, 8.2, 9.0, 9.6], "r²SCAN+rVV10": [-0.11, 0.59, 8.0, 8.9, 9.5], "optB88-vdW": [0.08, 0.73, 6.6, 7.7, 8.5], "RPBE": [0.13, 0.79, 6.0, 7.2, 8.1], "bonds_at_the_saddle": "C–H 1.52 Å", "log10_prefactor": 14.1}, {"step": "cyclo[CCCH2CHCHCCH2CH]* → cyclo[CCCH2CHCHCCHCH]* + H*", "rev-vdW-DF2": [-0.29, 0.53, 9.0, 9.7, 10.3], "r²SCAN+rVV10": [-0.36, 0.49, 9.4, 10.1, 10.6], "optB88-vdW": [-0.18, 0.66, 7.6, 8.6, 9.3], "RPBE": [-0.19, 0.64, 7.9, 8.8, 9.5], "bonds_at_the_saddle": "C–H 1.49 Å", "log10_prefactor": 14.4}, {"step": "cyclo[CCCH2CHCHCCHCH]* → cyclo[CCCHCHCCHCHCH]* + H*", "rev-vdW-DF2": [-0.32, 0.69, 7.0, 8.1, 8.8], "r²SCAN+rVV10": [-0.42, 0.64, 7.4, 8.4, 9.2], "optB88-vdW": [-0.28, 0.76, 6.1, 7.4, 8.3], "RPBE": [-0.28, 0.75, 6.2, 7.5, 8.3], "bonds_at_the_saddle": "C–H 1.48 Å", "log10_prefactor": 14.1}, {"step": "cyclo[CCCHCHCCHCHCH]* → CCHCHCHCCHCHC*", "rev-vdW-DF2": [-0.56, 0.98, 3.1, 4.8, 6.1], "r²SCAN+rVV10": [-0.74, 0.96, 3.2, 4.9, 6.2], "optB88-vdW": [-0.52, 1.02, 2.5, 4.4, 5.7], "RPBE": [-0.53, 1.0, 2.8, 4.6, 5.9], "bonds_at_the_saddle": "C–C 1.95 Å", "log10_prefactor": 13.4}, {"step": "cyclo[C(CHCH3)CHCHCHCH]* → cyclo[C(CHCH2)CHCHCHCH]* + H*", "rev-vdW-DF2": [-0.15, 0.6, 7.4, 8.3, 9.0], "r²SCAN+rVV10": [-0.24, 0.57, 7.7, 8.6, 9.2], "optB88-vdW": [-0.04, 0.71, 6.2, 7.4, 8.2], "RPBE": [0.04, 0.75, 5.9, 7.1, 7.9], "bonds_at_the_saddle": "C–H 1.34 Å", "log10_prefactor": 13.6}, {"step": "cyclo[C(CHCH2)CHCHCHCH]* → cyclo[C(CHCH)CHCHCHCH]* + H*", "rev-vdW-DF2": [0.0, 0.54, 8.7, 9.5, 10.0], "r²SCAN+rVV10": [-0.07, 0.51, 9.0, 9.7, 10.2], "optB88-vdW": [0.11, 0.64, 7.6, 8.5, 9.2], "RPBE": [0.12, 0.66, 7.4, 8.4, 9.1], "bonds_at_the_saddle": "C–H 1.61 Å", "log10_prefactor": 14.2}, {"step": "cyclo[C(CHCH)CHCHCHCH]* → cyclo[C(CHC)CHCHCHCH]* + H*", "rev-vdW-DF2": [0.0, 0.55, 8.5, 9.3, 9.9], "r²SCAN+rVV10": [-0.05, 0.56, 8.4, 9.3, 9.9], "optB88-vdW": [0.05, 0.62, 7.8, 8.8, 9.4], "RPBE": [0.02, 0.59, 8.0, 9.0, 9.6], "bonds_at_the_saddle": "C–H 1.59 Å", "log10_prefactor": 14.2}, {"step": "CCHCHCHCCHCHC* → CHCHCHC* + CCHCHC*", "rev-vdW-DF2": [0.26, 1.37, -0.4, 2.1, 3.9], "r²SCAN+rVV10": [0.2, 1.45, -1.3, 1.3, 3.2], "optB88-vdW": [0.35, 1.34, -0.1, 2.3, 4.1], "RPBE": [0.24, 1.23, 1.1, 3.3, 4.9], "bonds_at_the_saddle": "C–C 1.98 Å", "log10_prefactor": 14.1}, {"step": "cyclo[C(CHC)CHCHCHCH]* → CHCHCHC(CH)CHC*", "rev-vdW-DF2": [0.55, 1.17, 0.9, 3.0, 4.5], "r²SCAN+rVV10": [0.51, 1.19, 0.7, 2.8, 4.3], "optB88-vdW": [0.66, 1.26, -0.1, 2.2, 3.8], "RPBE": [0.67, 1.26, -0.1, 2.2, 3.8], "bonds_at_the_saddle": "C–C 1.99 Å", "log10_prefactor": 13.3}, {"step": "CHCHCHC(CH)CHC* → CCHCHC(CH)CHC* + H*", "rev-vdW-DF2": [-0.14, 0.44, 9.7, 10.4, 10.8], "r²SCAN+rVV10": [-0.21, 0.41, 10.0, 10.6, 11.0], "optB88-vdW": [-0.07, 0.51, 9.0, 9.8, 10.3], "RPBE": [-0.1, 0.49, 9.2, 9.9, 10.5], "bonds_at_the_saddle": "C–H 1.59 Å", "log10_prefactor": 14.2}, {"step": "CCHCHC(CH)CHC* → CCHCHC(C)CHC* + H*", "rev-vdW-DF2": [-0.15, 0.42, 10.3, 10.9, 11.3], "r²SCAN+rVV10": [-0.17, 0.44, 10.0, 10.7, 11.1], "optB88-vdW": [-0.15, 0.42, 10.2, 10.8, 11.3], "RPBE": [-0.29, 0.3, 11.5, 11.9, 12.2], "bonds_at_the_saddle": "C–H 1.59 Å", "log10_prefactor": 14.6}, {"step": "CHCHCHC* → CCHCHC* + H*", "rev-vdW-DF2": [-0.25, 0.33, 10.8, 11.2, 11.5], "r²SCAN+rVV10": [-0.31, 0.3, 11.0, 11.4, 11.7], "optB88-vdW": [-0.21, 0.38, 10.2, 10.7, 11.1], "RPBE": [-0.23, 0.36, 10.4, 10.9, 11.3], "bonds_at_the_saddle": "C–H 1.57 Å", "log10_prefactor": 14.1}, {"step": "2 H* → H2*, with no saddle by assumption", "times": "7", "note": "Many starts of H2* fell apart as they relaxed on the learned potential PET-MAD, so the simulation lets it split and rejoin with no saddle, beside any path that has one. DFT didn't test that.", "reaction_energy_eV": {"rev-vdW-DF2": 0.57, "r²SCAN+rVV10": 0.62, "optB88-vdW": 0.53, "RPBE": 0.53}}, {"step": "H2* → H2(g)", "times": "7", "rev-vdW-DF2": [0.47, 0.47, 9.4, 10.2, 10.7], "r²SCAN+rVV10": [0.65, 0.65, 7.4, 8.6, 9.3], "optB88-vdW": [0.39, 0.39, 10.3, 10.9, 11.3], "RPBE": [0.22, 0.22, 12.0, 12.3, 12.6], "log10_prefactor": 14.3}, {"step": "Rh* → Rh(s)", "reaction_energy_eV": {"rev-vdW-DF2": -1.55, "r²SCAN+rVV10": -1.62, "optB88-vdW": -1.47, "RPBE": -1.36}}]}, {"dose": "H2", "sum": "CCHCHC(C)CHC* + 2 CCHCHC* + 53/2 H2(g) → 15 CH4(g)", "steps": [{"step": "CCHCHC(C)CHC* → CCHCHCCHC* + C*", "rev-vdW-DF2": [0.17, 1.19, 0.7, 2.9, 4.4], "r²SCAN+rVV10": [-0.02, 1.19, 0.7, 2.8, 4.4], "optB88-vdW": [0.27, 1.19, 0.7, 2.9, 4.4], "RPBE": [0.36, 1.22, 0.4, 2.6, 4.1], "bonds_at_the_saddle": "C–C 2.33 Å", "log10_prefactor": 13.3}, {"step": "CCHCHCCHC* → CHCCHCHC* + C*", "rev-vdW-DF2": [0.24, 1.34, -0.4, 2.0, 3.8], "r²SCAN+rVV10": [0.23, 1.43, -1.3, 1.3, 3.1], "optB88-vdW": [0.16, 1.23, 0.8, 3.0, 4.6], "RPBE": [0.08, 1.16, 1.5, 3.6, 5.1], "bonds_at_the_saddle": "C–C 2.15 Å", "log10_prefactor": 13.8}, {"step": "CHCCHCHC* → CCHCHC* + CH*", "rev-vdW-DF2": [-0.42, 0.83, 4.2, 5.6, 6.7], "r²SCAN+rVV10": [-0.61, 0.8, 4.5, 5.9, 6.9], "optB88-vdW": [-0.27, 0.89, 3.6, 5.1, 6.3], "RPBE": [-0.22, 0.88, 3.6, 5.2, 6.3], "bonds_at_the_saddle": "C–C 2.35 Å", "log10_prefactor": 13.0}, {"step": "H2(g) → H2*", "times": "53/2", "rev-vdW-DF2": [-0.47, 0.0, 5.8, 5.7, 5.7], "r²SCAN+rVV10": [-0.65, 0.0, 5.8, 5.7, 5.7], "optB88-vdW": [-0.39, 0.0, 5.8, 5.7, 5.7], "RPBE": [-0.22, 0.0, 5.8, 5.7, 5.7]}, {"step": "H2* → 2 H*", "times": "53/2", "rev-vdW-DF2": [-0.57, 0.02, 13.0, 13.1, 13.1], "r²SCAN+rVV10": [-0.62, 0.01, 13.0, 13.1, 13.1], "optB88-vdW": [-0.53, 0.04, 13.0, 13.1, 13.1], "RPBE": [-0.53, 0.03, 13.0, 13.1, 13.1], "bonds_at_the_saddle": "H–H 1.17 Å", "log10_prefactor": 13.3}, {"step": "CCHCHC* + H* → CHCHCHC*", "times": "3", "rev-vdW-DF2": [0.25, 0.58, 7.1, 8.2, 9.0], "r²SCAN+rVV10": [0.31, 0.62, 6.7, 7.8, 8.7], "optB88-vdW": [0.21, 0.58, 7.0, 8.1, 8.9], "RPBE": [0.23, 0.59, 7.0, 8.1, 8.9], "bonds_at_the_saddle": "C–H 1.57 Å", "log10_prefactor": 13.3}, {"step": "CHCHCHC* → CHCHC* + CH*", "times": "3", "rev-vdW-DF2": [0.0, 0.92, 3.6, 5.3, 6.4], "r²SCAN+rVV10": [-0.09, 0.96, 3.2, 4.9, 6.1], "optB88-vdW": [0.0, 0.94, 3.4, 5.1, 6.3], "RPBE": [-0.01, 0.94, 3.5, 5.1, 6.3], "bonds_at_the_saddle": "C–C 1.94 Å", "log10_prefactor": 13.4}, {"step": "CHCHC* → CHC* + CH*", "times": "3", "rev-vdW-DF2": [-0.07, 1.14, 2.0, 4.1, 5.5], "r²SCAN+rVV10": [-0.16, 1.19, 1.5, 3.6, 5.1], "optB88-vdW": [0.0, 1.17, 1.7, 3.8, 5.2], "RPBE": [-0.01, 1.18, 1.6, 3.7, 5.2], "bonds_at_the_saddle": "C–C 2.00 Å", "log10_prefactor": 14.1}, {"step": "CHC* + H* → C2H2*", "times": "3", "rev-vdW-DF2": [-0.27, 0.7, 6.0, 7.3, 8.3], "r²SCAN+rVV10": [-0.17, 0.75, 5.4, 6.8, 7.8], "optB88-vdW": [-0.4, 0.7, 6.0, 7.3, 8.3], "RPBE": [-0.39, 0.7, 6.0, 7.3, 8.2], "bonds_at_the_saddle": "C–H 1.61 Å", "log10_prefactor": 13.5}, {"step": "C2H2* → 2 CH*", "times": "3", "rev-vdW-DF2": [-0.46, 0.68, 6.0, 7.1, 8.0], "r²SCAN+rVV10": [-0.57, 0.65, 6.3, 7.4, 8.2], "optB88-vdW": [-0.4, 0.73, 5.4, 6.7, 7.6], "RPBE": [-0.4, 0.72, 5.5, 6.8, 7.7], "bonds_at_the_saddle": "C–C 2.31 Å", "log10_prefactor": 13.1}, {"step": "C* + H* → CH*", "times": "2", "rev-vdW-DF2": [-0.28, 0.74, 5.5, 6.9, 7.8], "r²SCAN+rVV10": [-0.17, 0.82, 4.7, 6.2, 7.3], "optB88-vdW": [-0.35, 0.74, 5.5, 6.9, 7.9], "RPBE": [-0.37, 0.73, 5.6, 7.0, 8.0], "bonds_at_the_saddle": "C–H 1.61 Å", "log10_prefactor": 13.4}, {"step": "CH* + H* → CH2*", "times": "15", "rev-vdW-DF2": [0.59, 0.64, 6.3, 7.5, 8.4], "r²SCAN+rVV10": [0.65, 0.69, 5.7, 7.1, 8.0], "optB88-vdW": [0.56, 0.64, 6.3, 7.6, 8.4], "RPBE": [0.55, 0.62, 6.6, 7.8, 8.6], "bonds_at_the_saddle": "C–H 1.44 Å", "log10_prefactor": 13.2}, {"step": "CH2* + H* → CH3*", "times": "15", "rev-vdW-DF2": [0.18, 0.59, 6.7, 7.9, 8.7], "r²SCAN+rVV10": [0.23, 0.64, 6.1, 7.4, 8.3], "optB88-vdW": [0.12, 0.58, 6.8, 7.9, 8.8], "RPBE": [0.14, 0.58, 6.8, 7.9, 8.8], "bonds_at_the_saddle": "C–H 1.58 Å", "log10_prefactor": 13.1}, {"step": "CH3* + H* → CH4*", "times": "15", "rev-vdW-DF2": [0.05, 0.67, 6.7, 8.0, 9.0], "r²SCAN+rVV10": [0.22, 0.79, 5.3, 6.9, 8.1], "optB88-vdW": [-0.15, 0.57, 7.7, 8.9, 9.8], "RPBE": [-0.47, 0.44, 9.0, 10.0, 10.7], "bonds_at_the_saddle": "C–H 1.55 Å", "log10_prefactor": 13.9}, {"step": "CH4* → CH4(g)", "times": "15", "rev-vdW-DF2": [0.14, 0.14, 11.2, 11.3, 11.3], "r²SCAN+rVV10": [0.21, 0.21, 10.6, 10.8, 10.9], "optB88-vdW": [0.19, 0.19, 10.8, 10.9, 11.0], "RPBE": [-0.11, 0.0, 13.0, 13.1, 13.1], "log10_prefactor": 12.6}]}]}, "competing_reactions": {"fastest_steps_of_each_reactant_and_ligand": {"Rh(EtCp)(cod)*": [{"step": "Rh(EtCp)(cod)* → Rh(cyclo[C(CHCH3)CHCHCHCH])(cod)* + H*", "values": "as above"}, {"step": "Rh(EtCp)(cod)* → Rh(cyclo[CH2CH2CHCHCH2CHCHCH])(EtCp)* + H*", "rev-vdW-DF2": [-1.77, 0.65, 7.1, 8.1, 8.8], "r²SCAN+rVV10": [-2.12, 0.65, 7.1, 8.1, 8.8], "optB88-vdW": [-1.59, 0.65, 7.0, 8.0, 8.7], "RPBE": [-0.25, 0.82, 5.3, 6.6, 7.5], "bonds_at_the_saddle": "C–H 1.57 Å", "log10_prefactor": 13.8}, {"step": "Rh(EtCp)(cod)* → Rh(cod)* + (EtCp)*", "note": "Its top isn't a converged saddle, but is held where a learned potential's was.", "rev-vdW-DF2": [-2.12, 0.65, 5.8, 6.9, 7.8], "r²SCAN+rVV10": [-2.32, 0.65, 5.7, 6.9, 7.7], "optB88-vdW": [-2.09, 0.7, 5.2, 6.5, 7.4], "RPBE": [-1.4, 0.75, 4.7, 6.0, 7.0], "log10_prefactor": 12.6}, {"step": "Rh(EtCp)(cod)* → Rh(EtCp)(cod)(g)", "rev-vdW-DF2": [1.56, 1.56, 1.2, 4.0, 6.0], "r²SCAN+rVV10": [1.96, 1.96, -3.0, 0.5, 3.0], "optB88-vdW": [1.63, 1.63, 0.5, 3.5, 5.5], "RPBE": [-0.37, 0.0, 13.0, 13.1, 13.1], "log10_prefactor": 17.8}], "HI*": [{"step": "HI* → H* + I*", "note": "Its lowest proposed path had no saddle. Any further barrier is the height of a pose on that path over the lowest one.", "rev-vdW-DF2": [-2.03, 0.0, 13.0, 13.1, 13.1], "r²SCAN+rVV10": [-2.27, 0.0, 13.0, 13.1, 13.1], "optB88-vdW": [-1.93, 0.0, 13.0, 13.1, 13.1], "RPBE": [-1.83, 0.0, 13.0, 13.1, 13.1], "log10_prefactor": 13.1}, {"step": "HI* → HI(g)", "rev-vdW-DF2": [0.76, 0.76, 6.8, 8.0, 8.9], "r²SCAN+rVV10": [0.9, 0.9, 5.3, 6.9, 7.9], "optB88-vdW": [0.77, 0.77, 6.7, 8.0, 8.9], "RPBE": [0.15, 0.15, 13.0, 13.1, 13.1], "log10_prefactor": 14.7}], "H2*": [{"step": "H2* → 2 H*", "values": "as above"}, {"step": "H2* → H2(g)", "values": "as above"}], "(EtCp)*": [{"step": "(EtCp)* → cyclo[C(CHCH3)CHCHCHCH]* + H*", "rev-vdW-DF2": [-0.46, 0.34, 10.3, 10.8, 11.2], "r²SCAN+rVV10": [-0.56, 0.31, 10.7, 11.1, 11.4], "optB88-vdW": [-0.39, 0.43, 9.4, 10.1, 10.5], "RPBE": [-0.27, 0.48, 8.9, 9.7, 10.2], "bonds_at_the_saddle": "C–H 1.42 Å", "log10_prefactor": 13.8}], "cod*": [{"step": "cod* → cyclo[CH2CH2CHCHCH2CHCHCH]* + H*", "rev-vdW-DF2": [-0.63, 0.23, 11.5, 11.7, 11.9], "r²SCAN+rVV10": [-0.7, 0.22, 11.5, 11.7, 11.9], "optB88-vdW": [-0.54, 0.31, 10.6, 11.0, 11.3], "RPBE": [-0.46, 0.35, 10.1, 10.6, 11.0], "bonds_at_the_saddle": "C–H 1.33 Å", "log10_prefactor": 13.7}, {"step": "cod* → cod(g)", "rev-vdW-DF2": [2.06, 2.06, -3.5, 0.4, 3.1], "r²SCAN+rVV10": [2.57, 2.57, -9.0, -4.1, -0.8], "optB88-vdW": [1.95, 1.95, -2.3, 1.3, 3.9], "RPBE": [-0.06, 0.0, 13.0, 13.1, 13.1], "log10_prefactor": 18.5}]}, "the_precursor_alone": {"about": "One dose and purge of the precursor on the clean face at 400 °C, in rev-vdW-DF2's simulation.", "gases_given_off_less_taken_up_per_nm2": {"H2(g)": 8.6, "Rh(EtCp)(cod)(g)": -1.2}, "left_on_each_nm2": {"CCHCHC(C)CHC*": 1.5, "CCHCHCHC*": 0.98, "CCHCHC*": 0.88}, "one_of_its_routes": "Rh(EtCp)(cod)(g) → Rh(s) + CCHCHC(C)CHC* + 2 CCHCHC* + 7 H2(g)", "steps": [{"step": "Rh(EtCp)(cod)(g) → Rh(EtCp)(cod)*", "values": "as above"}, {"step": "Rh(EtCp)(cod)* → Rh(cyclo[C(CHCH3)CHCHCHCH])(cod)* + H*", "values": "as above"}, {"step": "Rh(cyclo[C(CHCH3)CHCHCHCH])(cod)* → Rh(cod)* + cyclo[C(CHCH3)CHCHCHCH]*", "values": "as above"}, {"step": "Rh(cod)* → Rh(cyclo[CH2CH2CHCHCH2CHCHCH])* + H*", "values": "as above"}, {"step": "Rh(cyclo[CH2CH2CHCHCH2CHCHCH])* → Rh* + cyclo[CH2CH2CHCHCH2CHCHCH]*", "values": "as above"}, {"step": "cyclo[CH2CH2CHCHCH2CHCHCH]* → cyclo[CH2CHCHCHCH2CHCHCH]* + H*", "values": "as above"}, {"step": "cyclo[CH2CHCHCHCH2CHCHCH]* → cyclo[CCHCH2CHCHCHCH2CH]* + H*", "values": "as above"}, {"step": "cyclo[CCHCH2CHCHCHCH2CH]* → cyclo[CCCH2CHCHCHCH2CH]* + H*", "values": "as above"}, {"step": "cyclo[CCCH2CHCHCHCH2CH]* → cyclo[CCCH2CHCHCCH2CH]* + H*", "values": "as above"}, {"step": "cyclo[CCCH2CHCHCCH2CH]* → cyclo[CCCH2CHCHCCHCH]* + H*", "values": "as above"}, {"step": "cyclo[CCCH2CHCHCCHCH]* → cyclo[CCCHCHCCHCHCH]* + H*", "values": "as above"}, {"step": "cyclo[CCCHCHCCHCHCH]* → CCHCHCHCCHCHC*", "values": "as above"}, {"step": "cyclo[C(CHCH3)CHCHCHCH]* → cyclo[C(CHCH2)CHCHCHCH]* + H*", "values": "as above"}, {"step": "cyclo[C(CHCH2)CHCHCHCH]* → cyclo[C(CHCH)CHCHCHCH]* + H*", "values": "as above"}, {"step": "cyclo[C(CHCH)CHCHCHCH]* → cyclo[C(CHC)CHCHCHCH]* + H*", "values": "as above"}, {"step": "CCHCHCHCCHCHC* → CHCHCHC* + CCHCHC*", "values": "as above"}, {"step": "cyclo[C(CHC)CHCHCHCH]* → CHCHCHC(CH)CHC*", "values": "as above"}, {"step": "CHCHCHC(CH)CHC* → CCHCHC(CH)CHC* + H*", "values": "as above"}, {"step": "CCHCHC(CH)CHC* → CCHCHC(C)CHC* + H*", "values": "as above"}, {"step": "CHCHCHC* → CCHCHC* + H*", "values": "as above"}, {"step": "2 H* → H2*, with no saddle by assumption", "times": "7", "values": "as above"}, {"step": "H2* → H2(g)", "times": "7", "values": "as above"}, {"step": "Rh* → Rh(s)", "values": "as above"}]}, "by_thermodynamics": {"about": "Each reactant's most favourable overall reaction by itself or with the film, whatever its rate, among the calculated solids and this network's gases, by rev-vdW-DF2's free energy at 300 °C.", "Rh(EtCp)(cod)": {"reaction": "Rh(EtCp)(cod)(g) → Rh(s) + 39/4 C(s) + 21/4 CH4(g)", "electronic energy, and free energy at 200, 300 and 400 °C with each gas at 1 bar, in eV": {"rev-vdW-DF2": [-5.4, -8.44, -9.0, -9.54], "r²SCAN+rVV10": [-5.55, -8.59, -9.15, -9.69], "optB88-vdW": [-5.59, -8.63, -9.19, -9.73], "RPBE": [-4.87, -7.9, -8.46, -9.0]}, "agreement": "The functionals agree on the sign at 300 °C, where they differ by up to 0.73 eV, or 8% of its mean size."}, "HI": {"reaction": "1/3 Rh(s) + HI(g) → 1/3 RhI3(s) + 1/2 H2(g)", "electronic energy, and free energy at 200, 300 and 400 °C with each gas at 1 bar, in eV": {"rev-vdW-DF2": [-0.74, -0.26, -0.17, -0.08], "r²SCAN+rVV10": [-0.83, -0.35, -0.25, -0.16], "optB88-vdW": [-0.85, -0.37, -0.28, -0.19], "RPBE": [-0.3, 0.19, 0.28, 0.37]}, "agreement": "The functionals disagree on the sign at 300 °C, where they differ by up to 0.56 eV, or 229% of its mean size."}, "H2": "none"}, "decomposition_in_the_gas": {"method": "Single points in Gaussian bases in our DFT code, on PBE0-D3(BJ) structures, for the single steps that a search with the learned potential OrbMol-v2 found likeliest. Saddles have transition-state theory's rates, and bonds that break without one a ceiling, from rejoining at every collision. The rates are for 10 Pa of the vapour in 100 Pa of N2, and are forward ones alone, so less is lost where the products rejoin. Surfaces, chains and routes of several steps aren't counted, and can be far faster. Against 5 measured rates of silanes' and aluminium alkyls' eliminations at high pressure, the rates were off by a mean factor of 18.1 in ωB97M-V, 19.8 in PBE0-D3(BJ) and 86.0 in r²SCAN-D4. As free-energy barriers, in ωB97M-V, 8 differences between them of over 0.2 eV (0.68 on average) were 29% off, and 100% had the right sign. So ωB97M-V missed our pass mark (tenfold, with differences under 50% off and 85% right in sign). No transition metal's rate was checked, nor the slowing at low pressure. These rates aren't in the simulation.", "Rh(EtCp)(cod)": {"fastest_at_400_°C": "Rh(EtCp)(cod) → Rh(EtCp) + cod", "doubts": ["A cyclic diene can pass its hydrogens to the metal and on to another ligand, or lose them as H2, in several steps, which the total lacks.", "Some of these results are doubtful; see the notes after them."], "log10 of a ceiling on the calculated channels' forward rate per second at 200, 300 and 400 °C": {"ωB97M-V": [-15.5, -9.0, -4.5], "PBE0-D3(BJ)": [-16.2, -10.0, -5.5], "r²SCAN-D4": [-12.9, -7.2, -3.3], "ωB97M(2)": [-18.1, -11.7, -7.0]}, "notes_on_the_results": {"doubts": ["The fastest channel, Rh(EtCp)(cod) → Rh(EtCp) + cod, needs a change of spin, so its real rate may be lower by many powers of ten.", "ωB97M-V's energy of Rh(EtCp)(cod) → Rh(EtCp) + cod is 54 kJ/mol below CCSD(T)'s 402 (both electronic), so the main value is unsure."]}}, "HI": {"fastest_at_400_°C": "HI → H + I", "log10 of a ceiling on the calculated channels' forward rate per second at 200, 300 and 400 °C": {"ωB97M-V": [-24.1, -18.8, -15.0], "PBE0-D3(BJ)": [-24.3, -18.9, -15.1], "r²SCAN-D4": [-24.6, -19.2, -15.3], "ωB97M(2)": [-24.9, -19.4, -15.6], "CCSD(T)": [-25.1, -19.6, -15.7]}}, "H2": {"fastest_at_400_°C": "H2 → 2 H", "log10 of a ceiling on the calculated channels' forward rate per second at 200, 300 and 400 °C": {"ωB97M-V": [-39.8, -31.6, -25.8], "PBE0-D3(BJ)": [-38.0, -30.1, -24.5], "r²SCAN-D4": [-39.4, -31.3, -25.6], "ωB97M(2)": [-39.8, -31.6, -25.8], "CCSD(T)": [-40.2, -31.9, -26.1]}}}}, "simulated_growth": {"about": "Simulated every 25 °C. Growth is the metal's atoms a nm² in the last cycle, and counts from 0.15. It's unlimited, as in chemical vapour deposition, if it's over 30 or if a dose of the precursor by itself still deposits over a quarter as much after 200 to 1,900 s of it, on the shared steps, which lack any traps or routes that this cycle's add. That deposit may then still be changing, by tenfold or more. What one reactant deposits otherwise is named at about that share, and etching is a net loss of the metal. Such rates assume an endless supply of gas. Self-limited growth needn't be saturated, since the cycle may clear the residues that stop a reactant by itself. A window is where growth is self-limited, the metal's share of the deposit is within 9 at.% of the film's, the precursor doesn't go on depositing with its residues, and no foreign solid is named. One is named only if it's favoured at the end of every dose (in unlimited growth, of the precursor's), among the elements and the incomplete set of compounds, nearly all binary, that were calculated. The face also has to hold over one atom a nm² of each of its foreign elements, even if only in whole ligands, so a solid may be favoured within a window too. Of several, the one that gains most for each of its atoms is named, though another may be more stable. Where the cycles swing, and no solid passes that test in all of them, one that passes it in over half of them is named. All four functionals put every checked deposition from a halide, a carbonyl or RuO4 too far uphill, by about half of its enthalpy's mean size, so a lack of growth, or etching, may be false even where they agree.", "doubt": "The precursor's carbon has no sink in the model's main runs, so any that stays shuts the face, and limits the growth by assumption. A lack of deposition by the precursor alone, or a window's upper end, is therefore no sign that it's stable. In the other limit, if its carbon can also become graphite with no barrier, which may be too easy, the precursor alone first goes on depositing at 325 °C in rev-vdW-DF2. Only bare C atoms and chains become graphite, so any other fragments can jam the face, and delay that by over 100 K. At 225 to 250 °C in r²SCAN+rVV10; 250 °C in optB88-vdW the cycles don't settle, but swing, and their mean is given. Such swings need the model's uniform layer, and may not be real.", "rev-vdW-DF2": {"outcomes": {"50 to 100 °C": "no growth of Rh", "125 to 250 °C": "no growth of Rh, with solid C favoured", "275 to 300 °C": "self-limited growth", "325 to 350 °C": "self-limited growth, with solid C favoured", "375 to 650 °C": "self-limited growth"}, "°C": [100, 150, 200, 250, 300, 350, 400], "Rh in a cycle": [0, 0, 0.0059, 0.13, 0.32, 0.99, 1.2], "Rh from the precursor alone, with no sink for its carbon": [0, 0, 0, 0, 0, 0, 0], "Rh from the precursor alone, if its residues can form solids, and its carbon graphite, with no barrier": [0, 0, 0, 0.0077, 0, 1.5, 2.5], "earlier_cycles_that_did_grow_where_the_last_doesn't,_if_ten_or_more": {"250 °C": 16}, "C left in broken ligands by its first dose": [17, 21, 21, 20, 20, 19, 19], "at_250_°C_where_the_cycles_give_no_growth": {"left_on_each_nm2": {"I*": 4.8, "CCHCHCHC*": 2.9, "C*": 0.52, "CCHCHC*": 0.51}}}, "r²SCAN+rVV10": {"outcomes": {"50 °C": "no growth of Rh, with solid RhI3 favoured", "75 to 150 °C": "no growth of Rh", "175 °C": "no growth of Rh, with solid C favoured", "200 °C": "no growth of Rh", "225 °C": "no growth of Rh, with solid C favoured", "250 to 275 °C": "no growth of Rh", "300 to 650 °C": "self-limited growth"}, "°C": [100, 150, 200, 250, 300, 350, 400], "Rh in a cycle": [0, 0, 0.0083, 0.037, 0.31, 1.2, 1.3], "Rh from the precursor alone, with no sink for its carbon": [0, 0, 0, 0, 0, 0, 0], "Rh from the precursor alone, if its residues can form solids, and its carbon graphite, with no barrier": [0, 0, 0, 0, 0, 1.1, 2.0], "earlier_cycles_that_did_grow_where_the_last_doesn't,_if_ten_or_more": {"275 °C": 16}, "where_the_layer_swings_from_cycle_to_cycle_so_that_the_last_ones'_mean_is_given": "225 to 250 °C", "C left in broken ligands by its first dose": [17, 22, 22, 21, 20, 20, 19], "at_275_°C_where_the_cycles_give_no_growth": {"left_on_each_nm2": {"I*": 4.9, "CCHCHCHC*": 3.6, "C*": 0.071}, "most_limiting_step": "CCHCHCHC* → CHCHCHC* + C*, in the dose and purge of H2. Its barrier on the bare face is 1.68 eV. Made ten times faster both ways, it raises the growth a few cycles later from 0.07 to 0.32, the most of 39 tried that pile up no residue. Over the last 20 of 200 more cycles the mean growth is 0.36 with that haste, and 0.07 without."}}, "optB88-vdW": {"outcomes": {"50 °C": "no growth of Rh, with solid RhI3 favoured", "75 °C": "no growth of Rh", "100 to 225 °C": "no growth of Rh, with solid C favoured", "250 °C": "self-limited growth, with solid C favoured", "275 °C": "self-limited growth", "300 to 350 °C": "self-limited growth, with solid C favoured", "375 to 650 °C": "self-limited growth"}, "°C": [100, 150, 200, 250, 300, 350, 400], "Rh in a cycle": [0, 0, 0, 0.16, 0.24, 0.84, 1.2], "Rh from the precursor alone, with no sink for its carbon": [0.017, 0, 0, 0, 0, 0, 0], "Rh from the precursor alone, if its residues can form solids, and its carbon graphite, with no barrier": [0.017, 0, 0, 0, 0, 1.3, 2.7], "where_the_layer_swings_from_cycle_to_cycle_so_that_the_last_ones'_mean_is_given": "250 °C", "C left in broken ligands by its first dose": [17, 19, 21, 20, 20, 19, 19], "at_225_°C_where_the_cycles_give_no_growth": {"left_on_each_nm2": {"I*": 5.0, "CCHCHCHC*": 2.0, "CCHCHC*": 0.86, "CCHCHC(C)CHC*": 0.4}, "most_limiting_step": "CH3* + H* → CH4*, in the dose and purge of H2. Its barrier on the bare face is 0.57 eV. Made ten times faster both ways, it raises the growth a few cycles later from 0.017 to 0.034, the most of 33 tried that pile up no residue. Over the last 20 of 200 more cycles the mean growth is 0.057 with that haste, and 0.017 without."}}, "RPBE": {"outcomes": {"50 to 650 °C": "no growth of Rh"}, "°C": [100, 150, 200, 250, 300, 350, 400], "Rh in a cycle": [0, 0, 0, 0, 0, 0, 0], "Rh from the precursor alone, with no sink for its carbon": [0, 0, 0, 0, 0, 0, 0], "Rh from the precursor alone, if its residues can form solids, and its carbon graphite, with no barrier": [0, 0, 0, 0, 0, 0, 0], "C left in broken ligands by its first dose": [0, 0, 0, 0, 0, 0, 0], "at_400_°C_where_the_cycles_give_no_growth": {"left_on_each_nm2": {"I*": 1.8}}}, "rev-vdW-DF2, if every adsorbate crowds every other": {"50 to 100 °C": "no growth of Rh", "125 to 300 °C": "no growth of Rh, with solid C favoured", "325 to 375 °C": "self-limited growth, with solid C favoured", "400 to 650 °C": "self-limited growth"}, "rev-vdW-DF2, if a metal atom can join or leave the film with one halogen, as at a kink": {"50 to 100 °C": "no growth of Rh", "125 to 250 °C": "no growth of Rh, with solid C favoured", "275 °C": "self-limited growth", "300 to 350 °C": "self-limited growth, with solid C favoured", "375 to 650 °C": "self-limited growth"}}, "one_simulated_cycle": {"about": "Cycle 4 of rev-vdW-DF2's simulation at 375 °C, on each nm². Only the largest amounts are given.", "doses": [{"dose": "Rh(EtCp)(cod)", "gases_given_off_less_taken_up": {"H2(g)": 8.0, "Rh(EtCp)(cod)(g)": -1.2}, "left_after_its_purge": {"I*": 4.1, "CCHCHC(C)CHC*": 1.3, "CCHCHC*": 1.2, "CCHCHCHC*": 0.97}}, {"dose": "HI", "gases_given_off_less_taken_up": {"HI(g)": -54000, "H2(g)": 27000, "I2(g)": 27000, "I(g)": 8.0}, "left_after_its_purge": {"I*": 5.7, "CCHCHCHC*": 1.5, "CCHCHC(C)CHC*": 1.0, "CCHCHC*": 1.0, "RhI3*": 0.1}}, {"dose": "H2", "gases_given_off_less_taken_up": {"H2(g)": -32, "CH4(g)": 17, "HI(g)": 1.9, "C2H4(g)": 0.34}, "left_after_its_purge": {"I*": 4.1, "C*": 0.67}}]}, "simulated_window_up_to_400_°C": {"rev-vdW-DF2": "275 to 300 and 375 to 400 °C", "r²SCAN+rVV10": "300 to 400 °C", "optB88-vdW": "275 and 375 to 400 °C", "RPBE": "none", "agreement": "The functionals disagree on whether there is one.", "rev-vdW-DF2, if every adsorbate crowds every other": "400 °C", "rev-vdW-DF2, if a metal atom can join or leave the film with one halogen, as at a kink": "275 and 375 to 400 °C", "what the precursor's own deposition leaves of each window if its carbon can also become graphite with no barrier": {"rev-vdW-DF2": "275 to 300 °C", "r²SCAN+rVV10": "300 to 325 °C", "optB88-vdW": "275 °C"}, "caveat": "Within rev-vdW-DF2's window, a long dose of the precursor by itself favours solid C. It might go on decomposing on that solid, which the model can't show, so a real window may end far lower.", "solids_within_a_cycle": "At 375 °C rev-vdW-DF2 favours solid C after Rh(EtCp)(cod), by 0.82 eV an atom; and C after HI, by 0.68 eV an atom. The model keeps such atoms on top, for another dose to remove, so a real film may be less pure, or that solid.", "self-limited growth, without the window's other conditions": {"rev-vdW-DF2": "275 to 400 °C", "r²SCAN+rVV10": "300 to 400 °C", "optB88-vdW": "250 to 400 °C", "RPBE": "none"}}}